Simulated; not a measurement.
{"formula": "HfZrZn4", "space_group": "F-43m", "property": "magnetic ground state among collinear orders", "method": {"name": "r²SCAN", "program": "dft", "known_error": "On metals with no moment on V to Ni or in an f shell in our tests, it told rightly whether a magnet has a net moment or is an antiferromagnet in 4 of 7, gave moments to 7 of 18 that have no magnetic order, and made weak magnets' moments several times too large. Its competing phases and elements may have used any of our builds. Put on one zero, their energies agreed within 0.13 meV per atom in nine of ten, but about one magnetic run in fifty ended in another state."}, "notes": ["The moments are spins alone, and a site's is that within a sphere whose radius is about 0.4 of its atom's shortest bond.", "The values with spin–orbit coupling rest on a further run, with no atom moved and the spins started along c. All the others leave it out.", "The polarisation is averaged over about 0.1 eV.", "r²SCAN can give a metal moments that are too large, or that the real one lacks, and can choose the wrong order."], "caution": "Some of these results are doubtful; see the notes after them.", "values": {"magnetic_order": "ferromagnetic", "kind_of_order_is_decided_in_this_method": true, "net_moment_μB_per_formula_unit": 2.17, "magnetisation_T": 0.26, "site_moments_μB": {"Hf": 0.59, "Zr": 0.73}, "spin_polarisation_at_fermi_level_percent": 6, "with_spin_orbit": {"sizes_of_spin_moments_μB": {"Hf": 0.59, "Zr": 0.73}, "net_spin_moment_μB_per_formula_unit": 2.16}, "without_it_on_the_same_k_points": {"sizes_of_spin_moments_μB": {"Hf": 0.59, "Zr": 0.73}, "net_spin_moment_μB_per_formula_unit": 2.16}, "list_of_orders": [{"order": "parallel spins", "energy_meV_per_magnetic_atom": 0}, {"order": "spins opposed in 1/4 of the Hf–Zr pairs at 3.17 Å, half of the Zr–Zr pairs at 5.18 Å and 3/4 of the Hf–Zr pairs at 6.07 Å (0.3 μB on Hf)", "energy_meV_per_magnetic_atom": 34}, {"order": "spins opposed in 1/4 of the Hf–Zr pairs at 3.17 Å, half of the Zr–Zr pairs at 5.18 Å and 7/12 of the Hf–Zr pairs at 6.07 Å (0.3 μB on Hf)", "energy_meV_per_magnetic_atom": 34}]}, "structure": {"cell": {"a": 7.32}, "sites": [["Hf", "4a", 0, 0, 0], ["Zr", "4c", 0.25, 0.25, 0.25], ["Zn", "16e", 0.625, 0.625, 0.625]], "relaxed_in": "r²SCAN", "starting_structure": "a calculated one from the Alexandria database"}, "ground_state": {"method": "r²SCAN", "program": "dft", "energy_above_hull_meV_per_atom": 2}, "notes_on_the_results": {"notes": ["By their coarse meshes of k-points, the list's energies can be several meV off.", "This is the lowest state found from nine collinear starts. The list's distances and energies, per Hf or Zr atom, are from rougher runs with fewer k-points, on the structure relaxed from parallel spins. With the two compared states relaxed and with the full k-points, the best other state lies 31 meV per Hf or Zr atom higher. The list leaves out further states, from +50 up."]}}